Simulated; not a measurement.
{"formula": "Ta2WMn", "space_group": "Fm-3m", "property": "plasma frequency and Fermi velocity", "method": {"name": "r²SCAN", "program": "The DFT code and BoltzTraP2 26.3.1", "known_error": "In our tests on 28 metals, its plasma frequencies missed the measured ones by 13% in the median and were mostly too high, most of all in the magnets Fe and FeSn, at 1.7 and 2.6 times the measured."}, "notes": ["BoltzTraP2 interpolated the bands from 120 irreducible k-points. The sums over the Fermi surface are at 300 K, without spin–orbit coupling. The plasma frequency is Drude's, unscreened. All electrons are taken to have one mean free path λ, which isn't calculated. Correlations that make electrons heavier are left out.", "These are the figures of the magnetic order that is given, and can change much with that order.", "The remaining notes are on the crystal's structure and ground state.", "r²SCAN can give a metal moments that are too large, or that the real one lacks, and can choose the wrong order."], "structure": {"cell": {"a": 6.304}, "sites": [["Ta", "8c", 0.25, 0.25, 0.25], ["W", "4a", 0, 0, 0], ["Mn", "4b", 0.5, 0.5, 0.5]], "relaxed_in": "r²SCAN", "starting_structure": "a calculated one from the Alexandria database"}, "values": {"plasma_frequency_eV": 5.47, "rms_fermi_velocity_1e5_m_per_s": 6.0, "resistivity_times_mean_free_path_1e-16_ohm_m2": 11.4, "spin_polarisation_of_current_percent": -56}, "ground_state": {"method": "r²SCAN", "program": "dft", "energy_above_hull_meV_per_atom": 91, "magnetic_order": "ferromagnetic"}, "notes_on_the_results": {"notes": ["The mean plasma frequency is 2.58 eV for the majority spin and 4.83 eV for the minority spin, which add in squares. In these sums the two spins have 0.09 and 0.41 states per eV and atom, with root-mean-square velocities of 6.69 and 5.84 × 10⁵ m/s. With one relaxation time, the current's spin polarisation is 56%, in favour of the minority spin."]}, "run_times": {"this_property": ["r²SCAN single point with band energies, 2 runs (4 atoms, 3,456 k-points, spin-polarised): 18 s (bands at 56 k-points) and 21 s (bands at 120 k-points) on 4 vCPUs (Intel Xeon).", "r²SCAN single point with band energies (4 atoms, 3,456 k-points, bands at 320 k-points, spin-polarised): 11 s on 16 vCPUs (Intel Xeon).", "BoltzTraP2, band interpolation and Boltzmann transport, 2 runs (4 atoms, 9 bands): 17 s (56 irreducible k-points) and 17 s (120 irreducible k-points) on 4 vCPUs (AMD EPYC).", "Together these used 7.8 vCPU-minutes."]}}